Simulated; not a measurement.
{"series": "Knocking Al, kicked with any ligands of its own, off bare Al(110), along the normal, after a modification (added F)", "what_changes": "the coverage, and with it the site", "about": "These values are gathered from the members' own records, and the series may have further members that aren't given here. A pair of members is compared in the methods that have both. The methods disagree on it if two put it in opposite orders, each by more than any stated margin, and it's otherwise too close to tell if one is within that margin. Signs are counted likewise. A percentage is null where the mean size is within the margin. Agreement between methods doesn't show that they're right.", "quantities": [{"quantity": "the least kick that takes it off, in eV", "methods_and_checks": ["Molecular dynamics in r²SCAN in VASP, on few k-points, with each threshold found to within 3%. Where surfaces are compared, each has one site, chosen for its few bonds to the host, and beside a foreign atom if any is. It needn't be the easiest site. A group's atoms all get the same velocity, and the threshold for a recoil of just one of them could be quite different. A sample was searched again in other functionals. Three thresholds in r²SCAN were checked against electron-beam damage. A threshold's largest part is the energy to free an atom, which was checked by 24 elements' cohesive energies, without zero-point or spin–orbit terms. In r²SCAN those are a mean of 0.36 eV (6%) off, and the differences between elements 0.51 eV (25%), of which 94% have the right sign. The three thresholds meet the marks that were set beforehand, but those differences miss theirs, of 20%, so a comparison between elemental solids is rough."], "members": [{"member": "none: Al from atom 56, with 7 bonds to Al", "r²SCAN": 3.97}, {"member": "1 in the cell, or 1.1 per nm²: AlF from atom 56, with 7 bonds to Al", "r²SCAN": 2.49}, {"member": "2 in the cell, or 2.2 per nm²: AlF from atom 60, with 7 bonds to Al", "r²SCAN": 2.48}, {"member": "4 in the cell, or 4.4 per nm²: AlF₂ from atom 62, with 2 bonds to F", "r²SCAN": 8.89}, {"member": "6 in the cell, or 6.7 per nm²: AlF from atom 60, with 4 bonds to F", "r²SCAN": 7.88}, {"member": "8 in the cell, or 8.9 per nm²: AlF from atom 41, with 5 bonds to Al and F", "r²SCAN": 11.4}, {"member": "12 in the cell, or 13.3 per nm²: AlF from atom 57, with 4 bonds to F", "note": "Its own record lists doubts.", "r²SCAN": 9.39}]}, {"quantity": "the frozen removal energy, in eV", "methods_and_checks": ["In VASP, on few k-points. The energy to take the kicked atoms far away with every atom frozen, theirs and the slab's, as single points on the r²SCAN structure. The slab and the free atoms are each neutral, and each the lowest that a few starting spins led to. The other methods start from r²SCAN's electronic states, and only rVV10 has long-range dispersion. Nothing relaxes, so it's more than a desorption energy. It can't be measured."], "members": [{"member": "none: Al from atom 56, with 7 bonds to Al", "r²SCAN": 3.84, "r²SCAN+rVV10": 4.0, "PBEsol": 4.06, "RPBE": 3.32}, {"member": "1 in the cell, or 1.1 per nm²: AlF from atom 56, with 7 bonds to Al", "r²SCAN": 2.28, "r²SCAN+rVV10": 2.46, "PBEsol": 2.33, "RPBE": 1.7}, {"member": "2 in the cell, or 2.2 per nm²: AlF from atom 60, with 7 bonds to Al", "r²SCAN": 2.26, "r²SCAN+rVV10": 2.44, "PBEsol": 2.31, "RPBE": 1.68}, {"member": "4 in the cell, or 4.4 per nm²: AlF₂ from atom 62, with 2 bonds to F", "r²SCAN": 4.45, "r²SCAN+rVV10": 4.6, "PBEsol": 4.21, "RPBE": 3.54}, {"member": "6 in the cell, or 6.7 per nm²: AlF from atom 60, with 4 bonds to F", "r²SCAN": 6.71, "r²SCAN+rVV10": 6.88, "PBEsol": 6.22, "RPBE": 5.17}, {"member": "8 in the cell, or 8.9 per nm²: AlF from atom 41, with 5 bonds to Al and F", "r²SCAN": 8.36, "r²SCAN+rVV10": 8.53, "PBEsol": 7.8, "RPBE": 6.74}, {"member": "12 in the cell, or 13.3 per nm²: AlF from atom 57, with 4 bonds to F", "note": "Its own record lists doubts.", "r²SCAN": 7.74, "r²SCAN+rVV10": 7.93, "PBEsol": 7.2, "RPBE": 6.15}], "agreement": {"margin": 0.1, "all methods": {"on_each_member's_sign": {"agree": 7, "disagree": 0}, "on_each_pair's_order": {"agree": 20, "disagree": 0, "too_close_to_tell": 1}}, "r²SCAN+rVV10 against r²SCAN": {"on_each_member's_sign": {"agree": 7, "disagree": 0}, "on_each_pair's_order": {"agree": 20, "disagree": 0, "too_close_to_tell": 1}, "mean_difference": 0.171, "mean_absolute_difference_as_percent_of_the_mean_size": 3.4, "mean_absolute_difference_in_changes_between_members_as_percent_of_their_mean_size": 0.5}, "PBEsol against r²SCAN": {"on_each_member's_sign": {"agree": 7, "disagree": 0}, "on_each_pair's_order": {"agree": 20, "disagree": 0, "too_close_to_tell": 1}, "mean_difference": -0.216, "mean_absolute_difference_as_percent_of_the_mean_size": 6.0, "mean_absolute_difference_in_changes_between_members_as_percent_of_their_mean_size": 12.7}, "RPBE against r²SCAN": {"on_each_member's_sign": {"agree": 7, "disagree": 0}, "on_each_pair's_order": {"agree": 20, "disagree": 0, "too_close_to_tell": 1}, "mean_difference": -1.05, "mean_absolute_difference_as_percent_of_the_mean_size": 20.6, "mean_absolute_difference_in_changes_between_members_as_percent_of_their_mean_size": 19.6}}}]}